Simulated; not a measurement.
{"formula": "BaNiCl5", "space_group": "Immm", "property": "refractive index and optical absorption", "method": {"name": "r²SCAN+U+rVV10 by independent particles, moved to HSE06's gap, without excitons, local fields, phonons or spin–orbit coupling", "program": "dft", "known_error": "We have no test on magnets, and in our tests on 54 other crystals with direct gaps over 1.2 eV, it missed the refractive index measured below the gap by 3% on average."}, "notes": ["HSE06 can hold up moments and open a false gap in a compound that is really a metal, as many with one d electron or a mixed valence are.", "The onsets share the error of HSE06's gap. In our tests on 44 magnetic insulators of 3d metals, HSE06 missed the measured gap, mostly an edge of absorption, by 0.7 eV on average, and was usually too wide.", "The remaining notes are on the crystal's structure and ground state.", "In our tests on five chlorides and bromides, the gap in r²SCAN with a U was up to 1.5 eV too narrow.", "r²SCAN+U+rVV10 can choose the wrong magnetic order, or give one to a crystal that really has none."], "caution": "Some of these results are doubtful; see the notes after them.", "values": {"refractive_index_at_long_wavelengths": 2.21, "electronic_permittivity": 4.88, "refractive_index_at_589_nm": 2.45, "refractive_index_at_589_nm_by_polarisation": {"along a": 1.95, "along b": 2.65, "along c": 2.89}, "birefringence_at_long_wavelengths": 0.369, "birefringence_at_589_nm": 0.939, "abbe_number": null, "onset_of_direct_absorption_at_1_per_μm_eV": 1.7, "onset_above_band_gap_eV": 0.2, "onset_of_direct_absorption_at_10_per_μm_eV": 1.91, "direct_absorption_at_589_nm_per_μm": 20, "efficiency_of_an_ideal_solar_cell_0.5_μm_thick_by_direct_absorption_percent": 24.6}, "structure": {"cell": {"a": 5.007, "b": 6.455, "c": 10.525}, "sites": [["Ba", "2a", 0, 0, 0], ["Ni", "2c", 0.5, 0.5, 0], ["Cl", "2d", 0.5, 0, 0.5], ["Cl", "8l", 0, 0.2474, 0.3538]], "relaxed_in": "r²SCAN+U+rVV10 (U = 2.4 eV on Ni)", "starting_structure": "a calculated one from the Alexandria database"}, "ground_state": {"method": "r²SCAN+U+rVV10", "program": "dft", "energy_above_hull_meV_per_atom": 115, "magnetic_order": "antiferromagnetic"}, "notes_on_the_results": {"notes": ["Every transition is moved up by 0.93 eV, which makes the least direct gap 1.70 eV, as in HSE06. The band gap in HSE06 is 1.50 eV, and without phonons nothing is absorbed between the two.", "The transition across r²SCAN+U+rVV10's least direct gap is weak: its Kane energy 2|p|²/m is 0.03 eV, as a mean over polarisations (0.01 along a, 0.00 along b and 0.09 along c). The first transition at that point whose mean Kane energy is 1 eV or more lies 1.84 eV higher.", "The polarisations' onsets lie close together: their spread, from where one reaches 1 per μm to where all do, is 0.01 eV.", "Up to 9 eV, the mean ε₂, smoothed by 0.1 eV, has 6 peaks, of which the lowest in energy and the most prominent are 4.3 at 2.1 eV, 3.7 at 3.7 eV, 2.5 at 4.7 eV and 1.2 at 6.4 eV.", "Light of 589 nm lies above the direct gap, so the index there is the real part of a complex one, which we haven't tested and which can change fast with the wavelength. The mean index doesn't rise from 656 nm to 486, where it is 2.83 and 2.03, so it has no Abbe number.", "Sunlight (AM1.5G) offers 29.0 mA/cm² above the band gap of 1.50 eV, of which a film 500 nm thick on a mirror, with no reflection at its front, absorbs 22.4 by direct transitions. With only the radiative loss of a perfect absorber with that gap, a film's efficiency would be 24.6%. That is as uncertain as the absorption near the edge.", "The shift exceeds the gap that it corrects, so the strength of the absorption near the edge is uncertain. Where that absorption is strong, the index is uncertain too, even at long wavelengths. In a magnet one shift for all transitions is crude, and those within an ion's own shell, which colour many such crystals, are missing. Local fields would lower the index and the absorption most for light polarised perpendicular to its layers. In our tests on four layered semiconductors, that index less the one within the layers was 0.2 to 0.6 too high, so a large birefringence may be half the real one, and a small one many times too small or of the wrong sign.", "The order of its spins splits polarisations that the given structure makes alike, so the spread of the onsets is unsure, and the birefringence may owe something to that order."]}, "run_times": {"this_property": ["HSE06 single point with band energies (14 atoms, 24 k-points, bands at 6 k-points, spin-polarised): 46 s on 16 vCPUs (Intel Xeon).", "r²SCAN+U+rVV10 single point with independent-particle optics (14 atoms, 120 k-points, 60-point k-mesh for the optics, 146 bands, k·p interpolation between the k-points, spin-polarised): 89 s on 16 vCPUs (Intel Xeon).", "r²SCAN+U+rVV10 single point with independent-particle optics (14 atoms, 120 k-points, 1 k-point for the optics, 41 empty bands, spin-polarised): 63 s on 16 vCPUs (Intel Xeon).", "Together these used 53 vCPU-minutes."]}}